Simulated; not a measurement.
{"formula": "Na3WO4Cl", "space_group": "P4/nmm", "property": "relaxed structure and ground state", "method": {"name": "PBEsol", "program": "VASP 6.6.1", "in_general": "The crystal is relaxed with density functional theory in VASP, a plane-wave PAW code, using PBEsol, a GGA functional, with spin. DFT starts from a learned potential's guess (PET-MAD or PET-OMat) where that lies near the starting structure, and from the starting structure too where the guess goes far. A few collinear magnetic orders are tried wherever a moment survives, and the relaxation keeps the starting symmetry unless such an order lowers it. All this is at 0 K, for perfectly ordered crystals, without zero-point energy, spin–orbit coupling, a Hubbard U or long-range dispersion forces. VASP gives the energies, forces and stresses, and our own optimiser moves the atoms and the cell, with the stress corrected for the finite cutoff."}, "structure": {"origin_choice": 2, "cell": {"a": 7.505, "c": 5.326}, "sites": [["Na", "2c", 0.25, 0.25, 0.3589], ["Na", "4d", 0, 0, 0], ["W", "2b", 0.75, 0.25, 0.5], ["O", "8i", 0.25, 0.5593, 0.2989], ["Cl", "2c", 0.25, 0.25, 0.8444]], "relaxed_in": "PBEsol", "starting_structure": "a measured one from the Crystallography Open Database", "before_relaxation": {"space_group": "P4/nmm", "origin_choice": 2, "cell": {"a": 7.518, "c": 5.36}, "sites": [["Na", "2c", 0.25, 0.25, 0.3603], ["Na", "4d", 0, 0, 0], ["W", "2b", 0.75, 0.25, 0.5], ["O", "8i", 0.25, 0.5611, 0.3019], ["Cl", "2c", 0.25, 0.25, 0.8435]]}}, "values": {"volume_Å3_per_atom": 16.67, "density_g_per_cm3": 3.9, "formation_energy_eV_per_atom": -2.1, "band_gap_eV": 4.61, "least_direct_gap_eV": 4.62, "magnetic_order": "none"}, "measured": ["Measured at an unlisted temperature: a = 7.518 Å and c = 5.360 Å (Han et al., Journal of Solid State Chemistry, 2016; COD 1561544). The relaxed volume is 1.0% smaller. In the measured cell, the relaxed fractional coordinates put every atom within 0.03 Å of its measured place."], "notes_on_the_results": {"notes": ["Relaxed Na₃WO₄Cl: space group P4/nmm, 18 atoms in the primitive cell, 16.67 Å³ per atom, 3.90 g/cm³", "Neighbours: Na1 has 4 O at 2.34 Å and 2 Cl at 2.59 and 2.74 Å [NaO₄Cl₂ octahedron, angles 82 to 98°]. Na2 has 4 O at 2.50 Å and 2 Cl at 2.78 Å [NaO₄Cl₂ octahedron, angles 79 to 101°]. W has 4 O at 1.79 Å [WO₄ tetrahedron]. O has 1 W at 1.79 Å and 3 Na (1 at 2.34 and 2 at 2.50 Å). Cl has 6 Na (1 at 2.59, 1 at 2.74 and 4 at 2.78 Å). The shortest Na–Na distance is 3.27 Å and Na–W 3.76 Å.", "Formation energy: −2.100 eV per atom, from bcc Na (space group Im-3m), bcc W (space group Im-3m), O₂ molecules and Cl₂ molecules.", "Magnetism: no moments survive from a start with parallel spins.", "Band gap (PBEsol): 4.61 eV, indirect, from Z to Γ. The least direct gap is 4.62 eV, at Γ."]}, "run_times": {"this_calculation": ["VASP, PBEsol single point, 2 runs (18 atoms): 40 s (72 k-points) and 52 s (16 k-points, spin-polarised, light settings) on 32 vCPUs (AMD EPYC).", "The learned potential PET-OMat, finite-difference Hessian to precondition DFT's relaxation (18 atoms): 10 s on 4 vCPUs (AMD EPYC).", "VASP, PBEsol relaxation (18 atoms, 16 k-points, 3 steps): 3.1 min on 32 vCPUs (AMD EPYC).", "VASP, PBEsol single point with band energies (18 atoms, 45 k-points, bands at 61 k-points): 64 s on 32 vCPUs (Intel Xeon).", "Together these used 3.1 vCPU-hours."]}}